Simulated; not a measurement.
{"formula": "TlCoUS3", "space_group": "Cmcm", "property": "Bader charges", "method": {"name": "r²SCAN, with Bader's analysis of the density", "program": "our DFT code", "known_error": "In our tests on over 100 crystals, our DFT code's and VASP's mean charges of an element differed by 0.01 e in the median, and by about 0.3 e at most, in perchlorates, where our DFT code's match a calculation with all the electrons."}, "notes": ["A Bader charge is not an oxidation state: in a salt it's usually smaller, and in an alloy it also counts how the atoms share the space.", "Our own script averages the atoms' charges, and gives any maximum of the density on a bond between two like atoms of a non-metal or metalloid to those atoms.", "Electrons between the atoms, as in an electride, count as an atom's unless the density has a maximum there.", "The values leave out spin–orbit coupling.", "The remaining notes are on the crystal's structure and ground state.", "A partly filled 5f shell has several states in r²SCAN, and a calculation can end in one that is up to 0.1 eV per atom above the lowest, with another gap and another ranking of the magnetic orders.", "The ground state's moments on uranium are the spins alone, without the orbital moments that spin–orbit coupling brings. The real moments on uranium, and their order, may be quite different, or they may vanish.", "r²SCAN puts the filled 5f levels of uranium too high and the empty ones too low, which can close a gap, and then makes its magnetic order unreliable.", "Without a U, r²SCAN can turn an insulating sulfide or selenide with moments into a metal, as r²SCAN did GaV₄S₈ in our tests, though most such metals had no gap in HSE06 either.", "r²SCAN can give a metal moments that are too large, or that the real one lacks, and can choose the wrong order."], "caution": "The crystal's structure or ground state is in some doubt; see the notes after the results.", "structure": {"cell": {"a": 3.913, "b": 14.18, "c": 10.363}, "sites": [["Tl", "4c", 0, 0.2612, 0.25], ["Co", "4c", 0, 0.5428, 0.25], ["U", "4a", 0, 0, 0], ["S", "4c", 0, 0.9448, 0.25], ["S", "8f", 0, 0.3748, 0.5626]], "relaxed_in": "r²SCAN", "starting_structure": "a calculated one from the Open Quantum Materials Database"}, "values": {"mean_charges_e": {"Tl": 0.67, "Co": 0.62, "U": 2.0, "S": -1.1}, "mean_basin_volumes_Å3": {"Tl": 30.1, "Co": 12.9, "U": 19.3, "S": 27.1}}, "ground_state": {"method": "r²SCAN", "program": "our DFT code", "energy_above_hull_meV_per_atom": 0, "magnetic_order": "ferrimagnetic", "kind_of_order_is_decided_in_this_method": false}, "notes_on_the_results": {"notes": ["The remaining notes are on the crystal's structure and ground state.", "Against the structure on which the magnetic orders were first compared, the lowest one's relaxation shifts atoms by up to 0.06 Å.", "Spin–orbit coupling takes the ground state's density of states at the Fermi level from 0.26 to 0.54 per eV per atom. So large a change may come from a sharp peak, and is then unreliable."]}, "run_times": {"this_property": ["Our DFT code, r²SCAN single point with Bader charges (12 atoms, 144 k-points, spin-polarised): 50 s on 16 vCPUs (Intel Xeon)."]}}